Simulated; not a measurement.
{"fragment": "Al(Me-amd)(CH3)2", "formula": "AlC6H15N2", "abbreviations": {"Me-amd": "N,N'-dimethylacetamidinate, C4H9N2"}, "face": "RhAl(110)", "about": "Part of a network of reactions for the thermal atomic layer deposition of RhAl on itself. The slab was cut from the crystal at rev-vdW-DF2's lattice (a = 2.990 Å), and is 6.4 Å thick, with its lowest 50% of atoms held and Al and Rh outermost. In rev-vdW-DF2 it had the lowest surface energy of 8 endings of 5 low-index faces that aren't polar, each in its smallest cell, at chemical potentials midway between those of the film's equilibria with its two neighbouring solids. In rev-vdW-DF2's tests of this slab with Cl, CO and an adatom, a finer k-mesh than the energies' moved an energy of adsorption by up to 0.04 eV (2.3%), a wider cell (where the site was the same) by 0.009 eV (0.5%), and more held layers by 0.06 eV (3.7%), where the percentages are of those energies' mean size.", "method": "Plane-wave PAW DFT. rev-vdW-DF2 made the structures and vibrations, from starts that learned potentials proposed, and r²SCAN+rVV10, optB88-vdW and RPBE are single points on those structures. optB88-vdW is close kin to rev-vdW-DF2, so their agreement shows little, and RPBE has no dispersion, so it binds large fragments too weakly. A star marks what is adsorbed. Each fragment is alone in its cell on a clean face, where a film that grows is crowded and rough. Energies are electronic, with no zero-point energy unless they say so. The slab is Al32Rh32, with its lowest 32 atoms held, in a cell of 1.01 nm² by 25 Å, with a dipole correction. Its k-mesh is 2×2 shifted for structures and 3×3 for energies, which are extrapolated from a Gaussian smearing of 0.2 eV. Each energy had a search for lower electronic states. rev-vdW-DF2's also tested for a magnet, and the other methods have spin only where it found one. Free molecules and solids were relaxed in rev-vdW-DF2 too, in cells and meshes of their own, and each method has one cutoff for them and the slab. Atoms count as bonded within 1.22 times the sum of their covalent radii plus 0.1 Å, and hollows of different stacking aren't told apart. Wavenumbers are with the slab held still, so by the reduced mass the stretch of a bond to one of its atoms is too low, by up to about half where that atom is much the lighter.", "search": "The learned potential PET-MAD relaxed 112 starts, which were made by docking it at random sites. It then tried 96 changes to the lowest. Another learned potential relaxed 144 more starts. DFT relaxed 5 of the proposed structures.", "known_errors": ["Against 9 binding energies of H, O and small molecules on Ru, Rh and Ir, derived from measurements, the mean absolute error was 0.33 eV (29% of the mean size) in rev-vdW-DF2, 0.49 (43%) in r²SCAN+rVV10, 0.33 (29%) in optB88-vdW and 0.29 (25%) in RPBE. In rev-vdW-DF2, all of them were too strong. RPBE's error is mostly that of NH₃ and two alkanes, which it binds too weakly or not at all. In rev-vdW-DF2, 7 differences between them of over 0.2 eV (0.61 on average) were 25% off, and 100% had the right sign. So rev-vdW-DF2 missed our pass mark (0.2 eV and 25%, with differences under 50% off and 85% right in sign). Trends between faces are barely tested. No measured case had a halogen, a precursor or a large ligand, or was on Mo or a compound.", "In all 26 whole reactions that were checked against tabulated enthalpies (of metal halides, carbonyls and RuO₄), all four methods put the way from the gaseous precursor to the film too far uphill, by a mean 1.6 to 1.9 eV a molecule (47% to 57% of the mean size). Their spread doesn't show this error, and how it's shared among the steps is unknown.", "A random 75 early fragments were searched again, about three times as hard and from another seed. In rev-vdW-DF2 that found a state over 0.1 eV lower (3% of a mean formation energy) in 6 of them, by at most 0.8 eV. The larger ones among them had had about 50 to 65 starts on PET-MAD, where later ones have 112."], "first_starts_that_became_something_else_on_PET-MAD": {"Al(Me-amd)(CH3)* + CH3*": 3}, "adsorption_energy_eV": {"reaction": "Al(Me-amd)(CH3)2(g) → Al(Me-amd)(CH3)2*", "rev-vdW-DF2": -1.67, "r²SCAN+rVV10": -1.89, "optB88-vdW": -1.72, "RPBE": 0.22, "range": "2.11 eV, 153% of their mean size (0.22 eV without RPBE)", "signs": "differ, but only by RPBE's"}, "formation_energy_eV": {"reaction": "Al(solid) + 6 CH4(g) + 2 NH3(g) → Al(Me-amd)(CH3)2* + 7.5 H2(g)", "rev-vdW-DF2": 2.92, "r²SCAN+rVV10": 3.36, "optB88-vdW": 2.57, "RPBE": 5.86, "range": "3.29 eV, 89% of their mean size (0.79 eV without RPBE)", "signs": "agree"}, "desorption": {"about": "Whole, by detailed balance with an ideal gas, assuming that every collision sticks with no barrier, on 15 sites a nm². It may react sooner. The adsorbate's atoms vibrate harmonically on a rigid slab, with imaginary modes and those under 50 cm⁻¹ raised to that, which understates the entropy of what is loosely bound.", "°C": [200, 300, 400], "rev-vdW-DF2_zero_point_change_on_adsorbing_eV": 0.06, "free_energy_of_adsorption_at_10_Pa_eV": {"rev-vdW-DF2": [0.0, 0.34, 0.68], "r²SCAN+rVV10": [-0.22, 0.12, 0.46], "optB88-vdW": [-0.05, 0.29, 0.62]}, "log10_rate_constant_per_s": {"rev-vdW-DF2": [3.9, 6.8, 8.9], "r²SCAN+rVV10": [1.5, 4.8, 7.2], "optB88-vdW": [3.3, 6.3, 8.4], "range": [2.4, 2.0, 1.7]}, "unbound_at_this_structure_or_too_weakly_bound_for_a_rate_in": ["RPBE"]}, "in_rev-vdW-DF2": {"bonded": "Al to 1 Al and 2 Rh; N to 1 Al; N to 1 Rh", "bonds_to_the_slab_Å": {"Al1–Rh(s)": [2.6, 2.86], "Al1–Al(s)": [2.97], "N14–Al(s)": [1.99], "N20–Rh(s)": [2.23]}, "own_bonds_Å": {"Al1–C2": 2.0, "Al1–C6": 2.01, "C10–N14": 1.47, "N14–C15": 1.31, "C15–C16": 1.51, "Al1–N20": 2.09, "C15–N20": 1.39, "N20–C21": 1.49}, "bader_charge_e": -0.09, "bader_charges_e": {"Al1": 2.16, "C2": -0.67, "C6": -0.69, "C10": 0.3, "N14": -1.34, "C15": 1.0, "C16": 0.02, "N20": -1.21, "C21": 0.29}, "work_function_eV": {"clean": 5.05, "with_it": 3.92}, "d_band_centre_of_the_bonded_atoms_when_clean_eV": -1.61, "largest_move_of_a_slab_atom_Å": 0.21, "wavenumbers_cm-1": "51 55 80 98 115 128 145 157 172 176 180 195 200 201 214 237 251 274 282 349 382 447 530 534 555 569 607 624 630 653 694 804 944 994 1011 1071 1083 1095 1098 1128 1153 1164 1284 1347 1376 1386 1391 1394 1400 1403 1405 1415 1424 1432 1445 1463 1544 2855 2897 2897 2907 2943 2946 2967 2974 2980 2983 2990 2992 3017 3030 3064", "poses_and_their_eV_above_it_on_the_structures_mesh": [["Al to 1 Al and 2 Rh; N to 1 Al; N to 1 Rh", 0.0], ["Al to 2 Al and 1 Rh; N to 1 Al; N to 1 Rh", 0.01], ["Al to 2 Al and 1 Rh; N to 1 Rh; N to 1 Al", 0.01], ["Al to 1 Al and 1 Rh; N to 1 Al (×2)", 0.15]], "structure_Å": "Al1 0.00 0.00 2.19; C2 0.78 -1.43 3.34; H3 0.96 -1.07 4.37; H4 1.72 -1.88 2.97; H5 0.04 -2.25 3.40; C6 -1.58 0.86 3.09; H7 -1.32 1.02 4.16; H8 -2.43 0.16 3.06; H9 -1.95 1.82 2.70; C10 -0.23 4.75 2.91; H11 -0.52 5.52 2.17; H12 0.48 5.22 3.62; H13 -1.15 4.45 3.45; N14 0.38 3.62 2.20; C15 0.93 2.66 2.88; C16 1.03 2.74 4.38; H17 0.14 3.23 4.79; H18 1.90 3.34 4.68; H19 1.12 1.75 4.83; N20 1.43 1.52 2.24; C21 2.69 1.03 2.86; H22 3.49 1.78 2.73; H23 2.58 0.81 3.93; H24 3.00 0.11 2.36; Al(s) -1.40 1.34 -0.06; Rh(s) -0.49 -1.08 -0.13; Rh(s) 1.28 1.34 0.02; Al(s) 0.35 3.75 0.21"}, "run_times": ["a search for a fragment's poses with the learned potential PET-MAD (88 atoms): 772 s on 16 vCPUs (AMD EPYC).", "relaxations with a learned potential, and not DFT (88 atoms): 22 s on one shared H100.", "rev-vdW-DF2 relaxation of a slab, 6 runs (64 to 88 atoms): 21 to 345 s each on 16 vCPUs (AMD EPYC, Intel Xeon).", "rev-vdW-DF2 single point on a slab, with a search for lower electronic states, 4 runs (64 to 88 atoms): 12 to 172 s each on 16 vCPUs (AMD EPYC).", "r²SCAN+rVV10 single point on a slab, with a search for lower electronic states, 2 runs (64 to 88 atoms): 72 to 1,604 s each on 16 vCPUs (AMD EPYC, Intel Xeon).", "optB88-vdW single point on a slab, with a search for lower electronic states, 2 runs (64 to 88 atoms): 21 to 33 s each on 16 vCPUs (AMD EPYC).", "RPBE single point on a slab, with a search for lower electronic states, 2 runs (64 to 88 atoms): 18 to 27 s each on 16 vCPUs (AMD EPYC).", "rev-vdW-DF2 force constants of an adsorbate by finite differences in the DFT code, 4 runs (88 atoms): 311 to 371 s each on 16 vCPUs (AMD EPYC)."]}